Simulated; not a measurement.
{"material": "amorphous C₄₇Si₄₆H₇ at 2.418 g/cm³", "nominal_atomic_percent": {"C": 47.0, "H": 7.0, "Si": 46.0}, "how_its_cells_were_made": "Learned potentials (NEPs) cooled 6 melts of about 105 atoms (starting temperature 3400 to 3900 K) at 7.7 to 140 K/ps, at the stated density. Of several coolings of each, the amorphous one of lowest energy was annealed by the learned potential PET-MAD. The amorphous ones were 6 from the NEP fitted to PBEsol. VASP, in r²SCAN+rVV10 without spin, then relaxed each glass's atoms at 0 K. Springs hindered gas molecules from forming while it was hot. The density is an input. So fast a quench leaves far more dangling bonds than a real film has, and the composition may really crystallise or unmix.", "cell": "Number 2 of 6. One cell's values scatter about the glass's.", "atoms_in_the_cell": {"C": 49, "H": 6, "Si": 48}, "structure": {"method": "A learned potential's quench, last relaxed in r²SCAN+rVV10 by our DFT code.", "cubic_cell_side_angstrom": 11.009, "positions_angstrom": {"C": [[3.74, 8.97, 3.84], [0.66, 5.0, 4.66], [1.44, 2.41, 5.69], [8.03, 0.02, 3.48], [10.73, 0.5, 2.19], [8.94, 8.82, 1.1], [5.6, 7.78, 7.97], [0.41, 3.06, 9.83], [4.05, 9.91, 8.21], [3.69, 1.1, 4.13], [10.68, 6.14, 1.96], [6.65, 10.2, 6.09], [9.88, 2.3, 4.6], [1.02, 8.45, 0.35], [10.62, 4.03, 7.02], [6.79, 2.64, 3.28], [5.31, 10.79, 1.95], [7.98, 4.42, 1.13], [9.61, 6.7, 6.83], [9.9, 10.16, 5.29], [7.21, 2.53, 6.33], [7.35, 6.8, 9.98], [8.24, 6.78, 6.79], [2.31, 1.04, 0.35], [5.57, 6.7, 4.96], [4.36, 3.38, 1.6], [6.45, 9.56, 10.49], [2.01, 0.43, 9.86], [4.8, 0.98, 10.29], [8.5, 3.65, 9.47], [2.9, 7.64, 6.41], [8.81, 8.81, 8.79], [2.06, 5.32, 0.15], [1.95, 10.34, 6.06], [2.92, 6.43, 2.53], [8.53, 5.03, 4.43], [10.81, 3.17, 0.3], [7.92, 1.11, 0.64], [10.3, 10.94, 10.23], [8.31, 8.07, 4.23], [7.56, 0.78, 8.63], [3.92, 8.75, 0.16], [0.71, 8.96, 8.25], [0.76, 7.98, 4.17], [3.98, 1.56, 7.19], [1.77, 3.11, 2.6], [10.22, 5.82, 9.82], [6.01, 7.65, 2.12], [10.56, 0.81, 7.65]], "H": [[2.62, 4.33, 8.55], [2.58, 4.85, 6.8], [0.44, 10.67, 2.26], [5.9, 2.41, 3.88], [2.21, 6.82, 6.6], [5.95, 6.84, 1.37]], "Si": [[6.32, 3.72, 1.9], [3.86, 10.87, 0.57], [10.25, 4.18, 8.83], [0.18, 5.19, 0.38], [2.2, 3.92, 9.9], [0.84, 1.89, 1.38], [5.41, 2.67, 7.24], [7.98, 9.86, 4.85], [0.84, 9.77, 10.02], [7.89, 7.76, 2.44], [10.68, 2.22, 6.37], [1.07, 6.35, 3.39], [0.37, 1.23, 9.33], [4.57, 7.37, 3.42], [2.82, 4.69, 1.73], [4.93, 8.8, 9.52], [2.75, 1.07, 5.73], [5.44, 9.43, 7.08], [6.66, 0.41, 10.27], [0.62, 3.17, 4.12], [3.4, 2.36, 2.94], [6.98, 0.83, 2.3], [8.85, 5.57, 2.51], [3.71, 2.4, 10.99], [6.97, 0.74, 6.86], [7.43, 7.49, 8.28], [2.28, 8.79, 4.92], [9.74, 0.55, 3.86], [10.07, 5.28, 5.64], [4.69, 7.12, 6.45], [8.32, 5.37, 10.32], [7.45, 2.66, 8.35], [0.18, 10.32, 6.72], [2.46, 9.12, 7.46], [8.11, 3.13, 4.63], [2.53, 7.43, 0.73], [10.3, 7.56, 8.5], [4.32, 10.57, 3.47], [9.44, 10.84, 0.89], [7.46, 6.53, 5.07], [8.81, 2.87, 0.23], [10.57, 7.88, 1.16], [9.2, 10.74, 8.72], [7.99, 8.47, 10.47], [10.14, 8.5, 4.56], [3.67, 0.61, 8.82], [5.55, 9.1, 1.08], [1.37, 4.2, 6.23]]}}, "density": {"method": "It's an input.", "g_per_cm3": 2.42}, "pressure": {"method": "The static pressure at that density, in r²SCAN+rVV10 by our DFT code.", "known_error": "It was within 1.5 GPa of VASP's in 19 films. It depends on the quench, and isn't a prediction of a deposited film's stress.", "caution": "Some of these results are doubtful; see the notes after them.", "gpa": -10.2, "notes_on_the_results": {"caution": ["At this density the quenched network is strongly stretched, so the values below aren't those of a film that is free of stress."]}}, "thermal_conductivity": {"method": "Calculated by the harmonic theory of Allen and Feldman, in r²SCAN+rVV10 without spin, by our plane-wave PAW DFT code. That relaxed the cell's atoms again at its volume, to 0.003 eV/Å, and found its force constants by perturbation theory, at 500 eV and the k-point (¼, ¼, ¼). They were interpolated to 4×4×4 wavevectors, with the long-ranged forces of the Born charges. A mode's diffusivity sums its couplings to the others by the heat flux, and we gave that sum's delta function a Gaussian's standard deviation of 1.7 meV, which is four spacings of the lower half of the modes. The modes have Bose–Einstein statistics, and the structure is frozen at every temperature. Anharmonicity, the long free paths of sound waves, any electrons' heat and a film's interfaces are left out.", "known_error": "It failed its check, and can read far too low. For 17 films of silicon nitride, silicon and carbon at room temperature, it gave a median 0.7 of the measured value, and 0.4 to 1.0 for eight in ten. It told them apart no better than one constant does. Hydrogenated silicon came out at a third of the measured value, and a bulk diamond-like carbon at under a tenth. Three carbon films read 0.8 to 1.5 at room temperature, and 0.4 to 0.9 at 100 K.", "cautions": ["Some of these results are doubtful; see the notes after them."], "at_300_k_w_per_m_k": 1.07, "along_x_y_and_z_at_300_k_w_per_m_k": [1.12, 0.943, 1.14], "by_temperature_w_per_m_k": {"100 K": 0.446, "150 K": 0.692, "200 K": 0.865, "250 K": 0.985, "300 K": 1.07, "400 K": 1.17, "500 K": 1.23, "600 K": 1.26}, "notes_on_the_results": {"cautions": ["In this cell, halving or doubling the Gaussian changes the value at 300 K by 10%.", "In this cell, halving or doubling the Gaussian changes the value at 100 K by 23%."]}}, "dielectric_response": {"method": "Perturbation theory in r²SCAN+rVV10 by our DFT code, on a shifted 2×2×2 mesh, with the ions' part from the harmonic modes at Γ. One soft mode can dominate that part in a cell.", "known_error": "These weren't checked against measurements, and defect levels in a quenched cell's gap can inflate them. In 16 cells the electronic constant was a median 7% above that of a method in VASP, and the static one 11%.", "electronic_dielectric_constant": 7.9, "static_dielectric_constant": 11.7, "mean_born_charges_e": {"C": -2.44, "H": -0.14, "Si": 2.5}}, "run_times": ["r²SCAN+rVV10 relaxation, perturbation theory with a field and Allen–Feldman sums in our DFT code (103 atoms): 708 s on 16 vCPUs (AMD EPYC)."]}